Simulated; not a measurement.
{"formula": "LaPd2B2C", "space_group": "I4/mmm", "property": "relaxed structure and formation energy", "method": {"name": "r²SCAN", "program": "dft", "known_error": "On alloys and other crystals with few anions or none in our tests, it missed measured formation enthalpies by 0.05 eV per atom and volumes by 1.5% on average. Its competing phases and elements may have used any of our builds. Put on one zero, their energies agreed within 0.13 meV per atom in nine of ten, but about one magnetic run in fifty ended in another state."}, "notes": ["A learned potential took the relaxation's first steps, and DFT finished it. No distortion of lower symmetry was looked for, except any that an order of spins or orbitals brings, so the crystal may be unstable against one.", "The hull is built from a list of measured and predicted phases of these elements, in the same method. Most of those were relaxed by a learned potential and then loosely by DFT, which in a few left the potential's cell as it was.", "In our tests the cohesive energies of 22 transition metals missed by 0.4 eV per atom on average, and a compound carries its elements' errors in proportion.", "The states at the Fermi level are averaged over about 0.1 eV.", "Our list of phases has no other structure of this formula, so none was compared.", "The relaxed crystal is itself among the listed phases, one from the Materials Project."], "values": {"formation_energy_eV_per_atom": -0.579, "energy_above_hull_meV_per_atom": 29, "cohesive_energy_eV_per_atom": 5.93, "band_gap_eV": 0.0, "states_at_fermi_level_per_eV_per_atom": 0.32, "unenhanced_sommerfeld_coefficient_mJ_per_K2_per_mol_of_atoms": 0.76, "density_g_per_cm3": 7.93, "volume_Å3_per_atom": 13.45, "magnetic_order": "none", "dimensions_of_bonding": 3, "is_polar": false, "nearest_neighbours_Å": {"B–C": 1.48, "Pd–B": 2.26, "La–C": 2.8}, "neighbours": {"La": "4 C at 2.80 Å, 10 B (8 at 3.17 and 2 at 3.66 Å), 8 Pd at 3.24 Å and 4 La at 3.96 Å", "Pd": "4 B at 2.26 Å, 4 Pd at 2.80 Å and 4 La at 3.24 Å [PdB₄ tetrahedron, angles 103 to 122°]", "B": "1 C at 1.48 Å and 4 Pd at 2.26 Å", "C": "2 B at 1.48 Å (180° apart) and 4 La at 2.80 Å"}, "lowest_mixture_of_other_formulas": [{"formula": "LaPd3", "space_group": "Pm-3m", "share_of_atoms": 0.444, "formation_energy_eV_per_atom": -0.82, "structure_is_from": "the Materials Project"}, {"formula": "LaB6", "space_group": "Pm-3m", "share_of_atoms": 0.389, "formation_energy_eV_per_atom": -0.628, "structure_is_from": "the Materials Project"}, {"formula": "C", "share_of_atoms": 0.167}], "energy_above_that_mixture_meV_per_atom": 29}, "measured": ["Measured: band gap 0 eV (LuNi2B2C type, a metal, no gap)."], "structure": {"cell": {"a": 3.963, "c": 10.277}, "sites": [["La", "2a", 0, 0, 0], ["Pd", "4d", 0, 0.5, 0.25], ["B", "4e", 0, 0, 0.3564], ["C", "2b", 0, 0, 0.5]], "relaxed_in": "r²SCAN", "before_relaxation": {"source": "a calculated one from the Materials Project", "space_group": "I4/mmm", "cell": {"a": 3.964, "c": 10.384}, "sites": [["La", "2a", 0, 0, 0], ["Pd", "4d", 0, 0.5, 0.25], ["B", "4e", 0, 0, 0.3576], ["C", "2b", 0, 0, 0.5]]}}, "notes_on_the_results": {"notes": ["Through its 4 C, La shares edges with 4 La, and corners with 4 La (La–C–La 180°). That count leaves out Pd and B.", "The formation energy is relative to double hcp La, fcc Pd (ferromagnetic in r²SCAN, unlike the real metal; the moments lower that metal by about 10 meV per Pd atom), α-rhombohedral B and graphite.", "No lower state came from starting with parallel spins."]}, "run_times": {"relaxation_and_ground_state": ["The learned potential PET-MAD, first guess at the structure, which DFT may not use (6 atoms): 22 s on 4 vCPUs (AMD EPYC).", "r²SCAN single point, 5 runs (6 atoms): from 6 s (400 k-points, light settings) to 10 s (1,125 k-points) on 4 vCPUs (AMD EPYC), summing to 39 s.", "r²SCAN relaxation (6 atoms, 512 k-points, 6 steps): 11 s on 4 vCPUs (AMD EPYC).", "r²SCAN single point with band energies (6 atoms, 576 k-points, bands at 284 k-points): 10 s on 4 vCPUs (AMD EPYC).", "Together these used 5.5 vCPU-minutes."]}}